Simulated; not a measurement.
{"formula": "BaMoN3", "space_group": "C2/m", "property": "refractive index and optical absorption", "method": {"name": "r²SCAN by independent particles, moved to HSE06's gap, without excitons, local fields, phonons or spin–orbit coupling", "program": "dft", "known_error": "In our tests on 54 crystals with direct gaps over 1.2 eV, it missed the refractive index measured below the gap by 3% on average, while Abbe numbers were about a quarter too high, and absorption near the edge was often only half the measured."}, "notes": ["The onsets share the error of HSE06's gap. In our tests on 150 semiconductors to which it gave 1 to 4 eV, HSE06 missed the measured gap by 0.3 eV on average, and was up to about 1 eV too narrow in ionic ones.", "Coordinates of k are in the reciprocal axes of the conventional cell."], "values": {"refractive_index_at_long_wavelengths": 3.05, "electronic_permittivity": 9.53, "refractive_index_at_589_nm": 3.08, "refractive_index_at_589_nm_by_polarisation": {"nearly perpendicular to the bc plane": 3.66, "along b": 2.46, "at 4° from c": 3.06}, "birefringence_at_long_wavelengths": 1.022, "birefringence_at_589_nm": 1.193, "abbe_number": null, "onset_of_direct_absorption_at_1_per_μm_eV": 1.28, "onset_above_band_gap_eV": 0.04, "onset_of_direct_absorption_at_10_per_μm_eV": 1.84, "direct_absorption_at_589_nm_per_μm": 24, "efficiency_of_an_ideal_solar_cell_0.5_μm_thick_by_direct_absorption_percent": 31.3}, "structure": {"cell": {"a": 13.652, "b": 3.895, "c": 6.54, "beta": 105.31}, "sites": [["Ba", "4i", 0.1051, 0, 0.3149], ["Mo", "4i", 0.3388, 0, 0.1214], ["N", "4i", 0.1886, 0, 0.9846], ["N", "4i", 0.3534, 0, 0.3976], ["N", "4i", 0.4705, 0, 0.0646]], "relaxed_in": "r²SCAN", "starting_structure": "a calculated one from the Alexandria database"}, "ground_state": {"method": "r²SCAN", "program": "dft", "energy_above_hull_meV_per_atom": 68, "magnetic_order": "none"}, "notes_on_the_results": {"notes": ["Every transition is moved up by 0.56 eV, which makes the least direct gap 1.28 eV, as in HSE06. The band gap in HSE06 is 1.24 eV, and without phonons nothing is absorbed between the two.", "The transition across r²SCAN's least direct gap, at a point near k = (0.33, 0, −0.05), is weak: its Kane energy 2|p|²/m is 0.18 eV, as a mean over polarisations. The first transition at that point whose mean Kane energy is 1 eV or more lies 1.91 eV higher.", "Some polarisation reaches 1 per μm at 1.28 eV, and at 1.80 eV all of them do, a spread of 0.52 eV. The first polarisation lies along b and the last nearly perpendicular to the ab plane, 90° apart.", "Up to 8 eV, the mean ε₂, smoothed by 0.1 eV, has 5 peaks, of which the lowest in energy and the most prominent are 2.6 at 1.4 eV, 11 at 2.0 eV, 7.7 at 3.4 eV and 7.1 at 4.7 eV.", "Light of 589 nm lies above the direct gap, so the index there is the real part of a complex one, which we haven't tested and which can change fast with the wavelength. The mean index doesn't rise from 656 nm to 486, where it is 4.09 and 2.33, so it has no Abbe number.", "The mean indices, the absorption, its onsets and the efficiency are from n and k averaged over the three principal polarisations, whose permittivities are the eigenvalues of the complex tensor. The electronic permittivity is the mean of those eigenvalues in the static limit, and so needn't be the mean index squared. At 589 nm the three polarisations have indices of 2.46, 2.95 and 3.83, and coefficients 4πk/λ of 2.3, 1.9 and 67 per μm. The principal polarisations aren't all linear here, so their indices differ from those of linear ones, which give the birefringence. The onsets that are given for single polarisations are for linear ones, which needn't be these. Where the polarisations differ much, a real film or powder can be far from their mean, depending on its grains' size and orientation.", "Sunlight (AM1.5G) offers 37.9 mA/cm² above the band gap of 1.24 eV, of which a film 500 nm thick on a mirror, with no reflection at its front, absorbs 35.9. With only the radiative loss of a perfect absorber with that gap, a film's efficiency would be 31.3%.", "The remaining notes are on the crystal's structure and ground state.", "At its size, the gap in r²SCAN is typically 20 to 40% too narrow, by our tests, and can be under half the real one."]}, "run_times": {"this_property": ["HSE06 single point with band energies (10 atoms, 96 k-points, bands at 6 k-points): 19 s on 16 vCPUs (AMD EPYC).", "r²SCAN single point with independent-particle optics (10 atoms, 225 k-points, 94 bands, k·p interpolation between the k-points): 77 s on 4 vCPUs (AMD EPYC).", "r²SCAN single point with independent-particle optics (10 atoms, 225 k-points, 1 k-point for the optics, 34 empty bands): 24 s on 4 vCPUs (AMD EPYC).", "Together these used 12 vCPU-minutes."]}}